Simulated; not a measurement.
{"formula": "EuIrGe3", "space_group": "I4mm", "property": "relaxed structure and ground state", "method": {"name": "vdW-DF2", "program": "VASP 6.6.1", "in_general": "The crystal is relaxed with density functional theory in VASP, a plane-wave PAW code, using vdW-DF2, a nonlocal van der Waals functional, with spin. DFT starts from a learned potential's guess (PET-MAD or PET-OMat) where that lies near the starting structure, and from the starting structure too where the guess goes far. A few collinear magnetic orders are tried wherever a moment survives, and the relaxation keeps the starting symmetry unless such an order lowers it. All this is at 0 K, for perfectly ordered crystals, without zero-point energy, spin–orbit coupling or a Hubbard U. VASP gives the energies, forces and stresses, and our own optimiser moves the atoms and the cell, with the stress corrected for the finite cutoff."}, "notes": ["Eu's 4f electrons are in the valence. Functionals often place such levels poorly, and we haven't tested vdW-DF2 on them."], "structure": {"cell": {"a": 4.647, "c": 10.411}, "sites": [["Eu", "2a", 0, 0, 0], ["Ir", "2a", 0, 0, 0.3479], ["Ge", "2a", 0, 0, 0.5833], ["Ge", "4b", 0, 0.5, 0.2446]], "relaxed_in": "vdW-DF2", "starting_structure": "a calculated one from the Materials Project", "before_relaxation": {"space_group": "I4mm", "cell": {"a": 4.472, "c": 10.135}, "sites": [["Eu", "2a", 0, 0, 0], ["Ir", "2a", 0, 0, 0.3474], ["Ge", "2a", 0, 0, 0.584], ["Ge", "4b", 0, 0.5, 0.2447]]}}, "values": {"volume_Å3_per_atom": 22.48, "density_g_per_cm3": 8.3, "formation_energy_eV_per_atom": -0.481, "band_gap_eV": 0.0, "magnetic_order": "antiferromagnetic", "net_spin_moment_μB_per_formula_unit": 0.0, "largest_atomic_spin_moment_μB": 6.79}, "notes_on_the_results": {"notes": ["Relaxed EuIrGe₃: space group I4mm, 5 atoms in the primitive cell, 22.48 Å³ per atom, 8.30 g/cm³", "Neighbours: Eu has 12 Ge (4 at 3.40, 4 at 3.45 and 4 at 3.53 Å) and 5 Ir (1 at 3.62 and 4 at 3.65 Å). Ir has 5 Ge (1 at 2.45 and 4 at 2.56 Å) and 5 Eu (1 at 3.62 and 4 at 3.65 Å). Ge1 has 1 Ir at 2.45 Å, 4 Ge at 2.87 Å and 4 Eu at 3.40 Å. Ge2 has 2 Ir at 2.56 Å (130° apart), 6 Ge (2 at 2.87 and 4 at 3.29 Å) and 4 Eu (2 at 3.45 and 2 at 3.53 Å).", "Formation energy: −0.481 eV per atom, from bcc Eu (space group Im-3m, antiferromagnetic in vdW-DF2), fcc Ir (space group Fm-3m) and Ge (space group Fd-3m).", "Magnetism: undecided, since the lowest states are too close to rank with confidence. One has a net moment of 6.8 μB per formula unit, and the results here are for another, which is antiferromagnetic, with no net moment. Spins are opposed in half of the Eu–Eu pairs at 4.65 Å and in half at 6.16 Å. The spins form alternating (101) layers, 4.2 Å apart. The moments within atomic spheres, whose radii are about 0.4 of each atom's shortest bond and so grow with it, are Eu ±6.79 μB.", "This is the lowest state found from seven collinear starts. On the structure relaxed from parallel spins, rougher runs with fewer k-points give the states these energies in meV per Eu, by the share of Eu–Eu pairs that are opposed: this order (half at 4.64 Å and half at 6.15 Å), −5.7; 1/4 at 4.64 Å and 3/4 at 6.15 Å, −5.4; 3/4 at 4.64 Å and half at 6.15 Å, −5.2; none at 4.64 Å and all at 6.15 Å, −3.6; all at 4.64 Å and half at 6.15 Å, −2.3; parallel, 0. With each relaxed and with the full k-points, this state lies 5.4 meV per Eu below parallel spins. The list leaves out further states, from −0.9 up.", "Band gap (vdW-DF2): none, so it is a metal. The density of states at the Fermi level, averaged over about 0.1 eV, is 0.52 per eV per atom."]}, "run_times": {"this_calculation": ["VASP, vdW-DF2 single point, 12 runs (spin-polarised): from 58 s (5 atoms, 75 k-points, light settings) to 14 min (10 atoms, 256 k-points) on 16 vCPUs, summing to 45 min.", "VASP, vdW-DF2 single point, 3 runs (20 atoms, spin-polarised, light settings): from 8.7 min (108 k-points) to 23 min (128 k-points) on 32 vCPUs (AMD EPYC), summing to 50 min.", "The learned potential PET-OMat, finite-difference Hessian to precondition DFT's relaxation, 4 runs: from 7 s to 14 s (both of those: 5 atoms) on 4 vCPUs (AMD EPYC), summing to 43 s.", "VASP, vdW-DF2 relaxation, 4 runs (spin-polarised): from 5.1 min (5 atoms, 400 k-points, 3 steps) to 15 min (10 atoms, 98 k-points, 3 steps) on 16 vCPUs (AMD EPYC), summing to 39 min.", "VASP, vdW-DF2 single point with band energies (10 atoms, 256 k-points, bands at 154 k-points, spin-polarised): 35 min on 16 vCPUs (AMD EPYC).", "Together these used 59 vCPU-hours."]}}